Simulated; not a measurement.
{"series": "Core levels after adsorption of WF6 on bare Al₂O₃", "what_changes": "its form and face", "about": "These values are gathered from the members' own records, and the series may have further members that aren't given here. A pair of members is compared in the methods that have both. The methods disagree on it if two put it in opposite orders, each by more than any stated margin, and it's otherwise too close to tell if one is within that margin. Signs are counted likewise. A percentage is null where the mean size is within the margin. Agreement between methods doesn't show that they're right.", "quantities": [{"quantity": "F 1s binding energy from the clean face's vacuum level, in eV", "methods_and_checks": ["Plane-wave PAW DFT in VASP 6.6.1, as the difference of total energies with and without a core hole, corrected on a surface for the hole's periodic images. Each functional takes the same structure, which r²SCAN+rVV10 in our DFT code relaxed, mostly from a learned potential's proposal. Each element's binding energies are tied to one measured line, so the functionals' agreement on their size shows little, and it's their changes between members that test them. The runs have a frozen core, and on our test molecules r²SCAN's 2p shifts of Al, Si, P and S were on average 6 to 7% larger than all-electron PySCF's, by up to 0.6 eV, and some metals' were off by as large a share or more. A small shift whose initial- and final-state parts nearly cancel can be off by a larger one. A member with unlike atoms of an element gives the sort that its note names. Unless the quantity names an element, that atom can be of another element from one member to the next, as the one that binds comes first. Outside metals each face has its own zero, its vacuum level, so a change of binding energy between faces includes that of their potentials, and spectra wouldn't show it as it stands. Members can differ in their site and coverage, and their own records have the known errors."], "members": [{"member": "bare α-Al₂O₃(0001)", "note": "1s of F in WF6, bonded to W, and to Al of the surface; the mean of 1 at 691.28 and 1 at 691.65 in r²SCAN; its own record has a doubt; its sort is unchecked against measurements", "r²SCAN": 691.47, "HSE06": 691.44, "PBEsol": 691.4}, {"member": "bare amorphous Al₂O₃", "note": "1s of F in WF6, bonded to W, and to Al of the surface; its own record has a doubt; its sort is unchecked against measurements", "r²SCAN": 692.31, "HSE06": 692.3, "PBEsol": 692.23}], "agreement": {"margin": 0.1, "all methods": {"on_each_member's_sign": {"agree": 2, "disagree": 0}, "on_each_pair's_order": {"agree": 1, "disagree": 0}}, "HSE06 against r²SCAN": {"on_each_member's_sign": {"agree": 2, "disagree": 0}, "on_each_pair's_order": {"agree": 1, "disagree": 0}, "mean_difference": -0.02, "mean_absolute_difference_as_percent_of_the_mean_size": 0.0, "mean_absolute_difference_in_changes_between_members_as_percent_of_their_mean_size": 2.4}, "PBEsol against r²SCAN": {"on_each_member's_sign": {"agree": 2, "disagree": 0}, "on_each_pair's_order": {"agree": 1, "disagree": 0}, "mean_difference": -0.075, "mean_absolute_difference_as_percent_of_the_mean_size": 0.0, "mean_absolute_difference_in_changes_between_members_as_percent_of_their_mean_size": 1.2}}}, {"quantity": "shift from free WF6's F bonded to W, in eV", "methods_and_checks": ["Plane-wave PAW DFT in VASP 6.6.1, as the difference of total energies with and without a core hole, corrected on a surface for the hole's periodic images. Each functional takes the same structure, which r²SCAN+rVV10 in our DFT code relaxed, mostly from a learned potential's proposal. Each element's binding energies are tied to one measured line, so the functionals' agreement on their size shows little, and it's their changes between members that test them. The runs have a frozen core, and on our test molecules r²SCAN's 2p shifts of Al, Si, P and S were on average 6 to 7% larger than all-electron PySCF's, by up to 0.6 eV, and some metals' were off by as large a share or more. A small shift whose initial- and final-state parts nearly cancel can be off by a larger one. A member with unlike atoms of an element gives the sort that its note names. Unless the quantity names an element, that atom can be of another element from one member to the next, as the one that binds comes first. Outside metals each face has its own zero, its vacuum level, so a change of binding energy between faces includes that of their potentials, and spectra wouldn't show it as it stands. Members can differ in their site and coverage, and their own records have the known errors."], "members": [{"member": "bare α-Al₂O₃(0001)", "note": "1s of F in WF6, bonded to W, and to Al of the surface; the mean of 1 at -2.11 and 1 at -1.74 in r²SCAN; counted from free WF6's F bonded to W; its own record has a doubt; its sort is unchecked against measurements", "r²SCAN": -1.93, "HSE06": -2.01, "PBEsol": -1.94}, {"member": "bare amorphous Al₂O₃", "note": "1s of F in WF6, bonded to W, and to Al of the surface; counted from free WF6's F bonded to W; its own record has a doubt; its sort is unchecked against measurements", "r²SCAN": -1.08, "HSE06": -1.15, "PBEsol": -1.11}], "agreement": {"margin": 0.1, "all methods": {"on_each_member's_sign": {"agree": 2, "disagree": 0}, "on_each_pair's_order": {"agree": 1, "disagree": 0}}, "HSE06 against r²SCAN": {"on_each_member's_sign": {"agree": 2, "disagree": 0}, "on_each_pair's_order": {"agree": 1, "disagree": 0}, "mean_difference": -0.075, "mean_absolute_difference_as_percent_of_the_mean_size": 5.0, "mean_absolute_difference_in_changes_between_members_as_percent_of_their_mean_size": 1.2}, "PBEsol against r²SCAN": {"on_each_member's_sign": {"agree": 2, "disagree": 0}, "on_each_pair's_order": {"agree": 1, "disagree": 0}, "mean_difference": -0.02, "mean_absolute_difference_as_percent_of_the_mean_size": 1.3, "mean_absolute_difference_in_changes_between_members_as_percent_of_their_mean_size": 2.4}}}, {"quantity": "shift from the substrate's own line, of a surface atom that the species has changed, in eV", "methods_and_checks": ["Plane-wave PAW DFT in VASP 6.6.1, as the difference of total energies with and without a core hole, corrected on a surface for the hole's periodic images. Each functional takes the same structure, which r²SCAN+rVV10 in our DFT code relaxed, mostly from a learned potential's proposal. Each element's binding energies are tied to one measured line, so the functionals' agreement on their size shows little, and it's their changes between members that test them. The runs have a frozen core, and on our test molecules r²SCAN's 2p shifts of Al, Si, P and S were on average 6 to 7% larger than all-electron PySCF's, by up to 0.6 eV, and some metals' were off by as large a share or more. A small shift whose initial- and final-state parts nearly cancel can be off by a larger one. A member with unlike atoms of an element gives the sort that its note names. Unless the quantity names an element, that atom can be of another element from one member to the next, as the one that binds comes first. Outside metals each face has its own zero, its vacuum level, so a change of binding energy between faces includes that of their potentials, and spectra wouldn't show it as it stands. Members can differ in their site and coverage, and their own records have the known errors."], "members": [{"member": "bare α-Al₂O₃(0001)", "note": "1s of surface O bonded to 2 Al, and to W of the species; its own record has a doubt; its sort is unchecked against measurements. Its energy was slow to settle, probably as electrons drifted into a level that the hole pulls down, so every functional's value may include some or all of that transfer.", "r²SCAN": 1.87, "HSE06": 2.02, "PBEsol": 1.77}, {"member": "bare amorphous Al₂O₃", "note": "1s of surface O bonded to 2 Al, and to W of the species; its own record has a doubt; its sort is unchecked against measurements", "r²SCAN": 1.12, "HSE06": 1.25, "PBEsol": 1.11}], "agreement": {"margin": 0.1, "all methods": {"on_each_member's_sign": {"agree": 2, "disagree": 0}, "on_each_pair's_order": {"agree": 1, "disagree": 0}}, "HSE06 against r²SCAN": {"on_each_member's_sign": {"agree": 2, "disagree": 0}, "on_each_pair's_order": {"agree": 1, "disagree": 0}, "mean_difference": 0.14, "mean_absolute_difference_as_percent_of_the_mean_size": 9.4, "mean_absolute_difference_in_changes_between_members_as_percent_of_their_mean_size": 2.7}, "PBEsol against r²SCAN": {"on_each_member's_sign": {"agree": 2, "disagree": 0}, "on_each_pair's_order": {"agree": 1, "disagree": 0}, "mean_difference": -0.055, "mean_absolute_difference_as_percent_of_the_mean_size": 3.7, "mean_absolute_difference_in_changes_between_members_as_percent_of_their_mean_size": 12.0}}}]}